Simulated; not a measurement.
{"material": "amorphous SiO₂/largely crystalline HfO₂ with an oxide layer of Sc, at 10.9×10¹⁴ cations/cm²", "family": "thinner and thicker dipole layers between amorphous silica and largely crystalline hafnia", "design": {"dopant": "Sc", "codopant": null, "share": 50, "cations": 12}, "added_cations_1e14_per_cm2": {"Sc": 10.88}, "method": "Learned potentials made this structure. NEP89 quenched the two films, and PET-MAD relaxed them, and then, with every mass set to 25 u, melted the middle of the stack at 5000 K, held it at 3200 K for 4.5 ps, cooled it to 1400 K in 9 ps and then to 100 K, and relaxed it. r²SCAN at 500 eV (PAW, Γ point, dipole correction) then relaxed it for up to 12 steps, towards 0.12 eV/Å. Atoms tagged 0 stayed where the potentials put them, and those tagged 2 moved as one body. The undoped stacks' and crystalline oxides' values were calculated beforehand in the DFT code, with the same PAW files. A threshold shift is the vacuum step of a blank, which is the same stack with a layer of HfO₂, less this stack's. The blank's layer has as many cations as this one. What HSE06 adds to the blank is taken from a blank with eight. No cell was tested for whether bonds still join the silica to the hafnia.", "check_against_measurements": "At this dose the method failed its check. With La, Al and Y, mean shifts from the blank were 0.37 V off, where predicting no shift gives 0.29, though the three came out in the measured order. From the stack with no layer, which wasn't the check's zero, they were 0.20 V off. The measured values were interpolated or scaled from other doses, and the other elements and quantities are unchecked at this one. Measured with Sc alone, in other stacks: −0.05 V for a whole film of its oxide, with fixed charge taken out (Adachi et al., ECS Transactions 11(4), 157, 2007).", "limits": "There is no silicon channel, gate metal or fixed charge, and the layer was put at the interface by hand. The potentials have no explicit long-range electrostatics. PET-MAD's energies favour large dipoles more than r²SCAN's do, so it probably exaggerates differences between layers. The slab's free faces can set its gap. The melt's height is fixed by an assumed volume for each oxide, which the added thickness mostly repeats.", "note": "This is one small glass. Its step scatters from glass to glass by 0.6 to 1.2 V, depending on the layer, so only the mean of many is a prediction. A state's shares are as the DFT code divides it among the atoms, and another division would give other shares.", "zero_of_the_shifts": "The blank only adds HfO₂ to HfO₂, which should shift nothing, yet its vacuum step lies 0.41 ± 0.05 V from that of the stack with no layer, for an unknown cause. So the zero of these shifts is unsure by about that much, and those from the blank were mostly more negative than the measured ones. This layer's mean shift is negative from the blank and positive from the stack with no layer, so the calculation doesn't show which way it moves a threshold.", "threshold_shift_of_all_cells_V": {"mean": -0.152, "standard_error": 0.078, "cells": 127, "mean_from_the_stack_with_no_layer": 0.263}, "r2SCAN": {"vacuum_step_hafnia_less_silica_eV": -1.122, "slab_gap_eV": 4.154, "highest_filled_state_shares": {"O": 0.93, "Si": 0.01, "Hf": 0.01, "Sc": 0.05}, "lowest_empty_state_shares": {"O": 0.26, "Si": 0.0, "Hf": 0.02, "Sc": 0.71}, "threshold_shift_V": -0.964, "largest_force_left_eV_per_angstrom": 0.12, "dopants": {"Sc": {"effective_coordination_number": 5.21, "oxygen_bond_angstrom": 2.096, "share_of_its_oxygens_on_Si": 0.3, "share_of_its_oxygens_on_Hf": 0.52}}, "Si_O_Si_bridges": 43, "oxygens_on_one_Si": 10, "O_O_bonds": 0}, "structure_from_the_learned_potentials": {"cell_angstrom": [10.5, 10.5, 30.0], "elements": "O O Si O Si O O O O O Si Si O O O O O O O Si O O Si O O O O O Si O O O O Si O Si O Si O O Si O O O Si O O O Si O Si Si Si Si Si O O O O O O O O O Si Si Si Si O Si O Si O O O Hf O O O O O O O Hf Hf O O O O O Hf Hf O O O O O O Hf Hf O O Hf O Hf O O Hf Hf O Hf Hf O O Hf O Hf O O Hf O O O O O O Hf O Hf O O Hf O O O Hf O Hf Hf O O Hf Hf O Sc O Sc O Sc O O O O O Sc Sc O O O O O Sc Sc Sc Sc O Sc O O O Sc O Sc O", "tags": "111011001000011111000100110010101011101010011011010000000011000001111111212212121112222111212211112111111221122112221222212122221122111211222112111111111111111111111111111111", "positions_angstrom": [[2.099, 8.76, 15.33], [10.126, 3.94, 9.255], [1.267, 0.668, 9.441], [2.556, 7.418, 8.877], [2.689, 1.956, 12.027], [9.075, 2.195, 10.841], [2.048, 0.667, 8.05], [3.734, 3.728, 6.117], [1.337, 9.634, 9.962], [0.396, 8.59, 7.833], [4.088, 7.032, 8.527], [5.14, 9.681, 6.998], [4.251, 5.845, 7.44], [5.574, 1.91, 14.005], [4.278, 2.075, 11.661], [7.766, 3.852, 12.698], [0.275, 7.353, 10.251], [0.933, 5.704, 12.155], [7.866, 5.01, 7.728], [4.957, 4.532, 6.801], [5.914, 10.472, 8.2], [8.118, 10.494, 9.722], [1.022, 4.642, 8.691], [4.654, 8.32, 7.737], [2.102, 3.463, 12.224], [6.292, 8.916, 10.385], [7.579, 8.41, 8.028], [7.849, 2.363, 8.467], [9.492, 1.106, 16.038], [9.134, 9.117, 5.956], [2.614, 1.286, 13.49], [1.551, 3.405, 7.779], [7.221, 4.319, 10.089], [1.189, 8.236, 9.181], [5.028, 6.938, 14.816], [10.269, 6.75, 11.698], [5.144, 10.228, 12.536], [7.139, 3.821, 8.547], [3.615, 5.469, 12.064], [9.204, 5.132, 5.585], [2.14, 4.887, 11.528], [6.347, 9.361, 5.923], [3.873, 10.435, 6.325], [2.047, 4.944, 9.9], [5.88, 8.893, 11.992], [7.524, 7.031, 5.842], [6.222, 5.752, 11.982], [1.898, 1.457, 10.698], [2.306, 0.413, 6.467], [6.795, 1.417, 11.593], [7.704, 5.474, 6.179], [7.001, 9.549, 9.023], [0.225, 5.644, 5.972], [2.143, 3.384, 6.237], [7.676, 8.526, 6.403], [5.615, 3.677, 8.018], [6.231, 4.824, 5.773], [2.024, 1.841, 5.733], [4.815, 6.431, 9.824], [10.37, 1.283, 8.886], [0.423, 7.21, 5.516], [0.58, 5.734, 7.566], [1.295, 9.807, 5.801], [1.266, 4.502, 5.408], [0.193, 8.676, 6.241], [4.854, 6.377, 11.423], [7.596, 4.927, 11.54], [9.366, 2.478, 9.288], [8.844, 5.991, 11.462], [8.236, 0.841, 11.137], [9.638, 10.28, 15.105], [5.47, 1.313, 12.477], [9.093, 6.898, 22.758], [3.375, 0.756, 16.744], [7.344, 9.651, 24.531], [5.596, 8.362, 24.151], [3.706, 8.274, 20.571], [2.098, 4.378, 22.568], [3.965, 5.855, 17.208], [3.848, 1.968, 24.59], [0.379, 2.993, 20.67], [0.298, 8.338, 17.107], [5.612, 5.491, 19.115], [9.1, 3.12, 24.156], [0.345, 0.534, 23.057], [5.602, 4.37, 22.571], [0.349, 1.968, 24.584], [9.411, 3.034, 18.562], [0.359, 0.288, 20.938], [9.036, 5.6, 18.893], [9.094, 8.363, 24.15], [8.988, 9.496, 20.459], [3.841, 9.652, 24.525], [7.345, 7.211, 24.578], [7.302, 0.199, 20.981], [3.874, 0.316, 20.811], [3.803, 5.521, 20.866], [8.704, 8.249, 18.682], [7.345, 5.779, 23.051], [7.336, 1.798, 18.51], [7.335, 8.228, 20.76], [2.019, 0.286, 18.966], [5.658, 9.523, 20.409], [0.311, 5.508, 20.869], [2.071, 9.451, 20.531], [3.843, 7.213, 24.577], [3.846, 4.408, 24.523], [2.045, 4.266, 20.409], [0.303, 1.608, 19.196], [0.341, 9.654, 24.522], [3.844, 5.782, 23.051], [7.284, 6.816, 19.266], [7.4, 5.484, 20.919], [7.35, 1.966, 24.592], [3.846, 0.534, 23.063], [0.347, 4.409, 24.519], [1.887, 9.87, 16.977], [5.599, 9.621, 22.573], [2.096, 6.901, 22.753], [5.6, 3.117, 24.158], [2.098, 1.649, 22.769], [7.269, 3.24, 17.051], [5.595, 6.895, 22.761], [0.459, 8.337, 20.108], [2.093, 9.624, 22.567], [9.098, 4.374, 22.568], [2.098, 3.12, 24.154], [5.599, 1.645, 22.776], [3.818, 1.577, 19.07], [7.123, 6.098, 17.138], [9.096, 1.649, 22.772], [7.347, 0.532, 23.064], [3.36, 3.635, 15.615], [2.343, 6.114, 15.191], [7.069, 8.449, 12.989], [2.094, 8.365, 24.147], [9.33, 2.58, 15.46], [5.552, 4.032, 20.485], [0.345, 5.784, 23.046], [7.35, 4.407, 24.526], [9.09, 9.624, 22.571], [9.152, 4.207, 20.411], [3.938, 6.834, 19.15], [0.346, 7.213, 24.573], [3.736, 1.767, 15.039], [0.317, 5.616, 16.813], [3.588, 7.542, 15.98], [7.335, 3.008, 20.211], [8.869, 9.092, 13.568], [3.78, 2.957, 20.613], [2.985, 8.366, 17.878], [5.23, 2.986, 18.537], [8.654, 7.849, 15.373], [5.678, 0.505, 18.904], [2.211, 4.767, 16.964], [0.554, 7.212, 15.317], [8.952, 10.484, 12.249], [5.639, 8.046, 18.887], [0.309, 0.891, 17.067], [10.23, 7.693, 13.036], [2.039, 5.767, 18.92], [7.537, 3.359, 14.54], [8.981, 4.506, 16.961], [4.119, 5.17, 14.375], [0.189, 6.843, 18.748], [4.641, 7.829, 12.037], [5.698, 4.552, 17.175], [2.093, 3.003, 18.626], [8.488, 5.048, 15.091], [9.032, 0.553, 19.181], [8.924, 9.089, 16.857], [5.897, 4.574, 15.08], [7.098, 6.475, 15.141], [8.121, 0.622, 16.87]]}, "structure_after_r2SCAN": {"cell_angstrom": [10.5, 10.5, 30.0], "elements": "O O Si O Si O O O O O Si Si O O O O O O O Si O O Si O O O O O Si O O O O Si O Si O Si O O Si O O O Si O O O Si O Si Si Si Si Si O O O O O O O O O Si Si Si Si O Si O Si O O O Hf O O O O O O O Hf Hf O O O O O Hf Hf O O O O O O Hf Hf O O Hf O Hf O O Hf Hf O Hf Hf O O Hf O Hf O O Hf O O O O O O Hf O Hf O O Hf O O O Hf O Hf Hf O O Hf Hf O Sc O Sc O Sc O O O O O Sc Sc O O O O O Sc Sc Sc Sc O Sc O O O Sc O Sc O", "tags": "111011001000011111000100110010101011101010011011010000000011000001111111212212121112222111212211112111111221122112221222212122221122111211222112111111111111111111111111111111", "positions_angstrom": [[1.818, 8.866, 14.988], [10.138, 3.92, 9.264], [1.172, 0.659, 9.379], [2.556, 7.418, 8.877], [2.505, 1.948, 11.932], [9.072, 2.146, 10.802], [2.048, 0.667, 8.05], [3.734, 3.728, 6.117], [1.312, 9.646, 9.956], [0.396, 8.59, 7.833], [4.088, 7.032, 8.527], [5.14, 9.681, 6.998], [4.251, 5.845, 7.44], [5.424, 2.036, 13.718], [4.046, 1.952, 11.431], [7.698, 3.788, 12.508], [0.248, 7.348, 10.207], [0.825, 5.69, 12.102], [7.866, 5.01, 7.728], [4.957, 4.532, 6.801], [5.914, 10.472, 8.2], [8.117, 10.493, 9.7], [1.022, 4.642, 8.691], [4.654, 8.32, 7.737], [2.091, 3.502, 12.222], [6.322, 8.882, 10.369], [7.579, 8.41, 8.028], [7.849, 2.363, 8.467], [9.259, 1.232, 15.644], [9.134, 9.117, 5.956], [2.445, 1.25, 13.376], [1.551, 3.405, 7.779], [7.151, 4.383, 10.041], [1.189, 8.236, 9.181], [4.726, 7.06, 14.541], [10.187, 6.753, 11.626], [5.215, 10.276, 12.448], [7.139, 3.821, 8.547], [3.524, 5.542, 11.997], [9.204, 5.132, 5.585], [2.066, 4.911, 11.494], [6.347, 9.361, 5.923], [3.873, 10.435, 6.325], [2.048, 4.959, 9.88], [5.825, 8.879, 11.937], [7.524, 7.031, 5.842], [6.159, 5.796, 11.973], [1.609, 1.544, 10.652], [2.306, 0.413, 6.467], [6.539, 1.604, 11.177], [7.704, 5.474, 6.179], [7.001, 9.549, 9.023], [0.225, 5.644, 5.972], [2.143, 3.384, 6.237], [7.676, 8.526, 6.403], [5.615, 3.677, 8.018], [6.231, 4.824, 5.773], [2.024, 1.841, 5.733], [4.828, 6.401, 9.793], [10.298, 1.249, 8.751], [0.423, 7.21, 5.516], [0.58, 5.734, 7.566], [1.295, 9.807, 5.801], [1.266, 4.502, 5.408], [0.193, 8.676, 6.241], [4.8, 6.414, 11.386], [7.521, 4.965, 11.483], [9.366, 2.463, 9.254], [8.755, 6.037, 11.384], [8.014, 0.95, 11.038], [9.544, 10.352, 14.827], [5.342, 1.373, 12.217], [8.732, 6.926, 22.326], [3.146, 0.862, 16.503], [6.982, 9.679, 24.1], [5.235, 8.39, 23.72], [3.371, 8.301, 20.203], [1.737, 4.406, 22.136], [3.654, 5.929, 16.835], [3.486, 1.996, 24.159], [0.019, 3.041, 20.269], [0.054, 8.499, 16.859], [5.255, 5.513, 18.735], [8.739, 3.147, 23.724], [-0.016, 0.562, 22.626], [5.24, 4.398, 22.14], [-0.012, 1.996, 24.153], [8.977, 2.989, 18.202], [-0.015, 0.334, 20.514], [8.676, 5.577, 18.512], [8.733, 8.391, 23.719], [8.661, 9.489, 20.056], [3.48, 9.68, 24.094], [6.984, 7.238, 24.147], [6.983, 0.242, 20.541], [3.549, 0.344, 20.372], [3.451, 5.543, 20.462], [8.44, 8.179, 18.338], [6.984, 5.807, 22.62], [7.013, 1.874, 18.07], [6.985, 8.259, 20.348], [1.673, 0.367, 18.589], [5.335, 9.554, 19.987], [-0.056, 5.564, 20.42], [1.751, 9.487, 20.109], [3.481, 7.24, 24.146], [3.484, 4.435, 24.092], [1.69, 4.301, 19.981], [-0.051, 1.639, 18.808], [-0.02, 9.681, 24.091], [3.483, 5.809, 22.62], [6.934, 6.823, 18.86], [7.044, 5.507, 20.51], [6.988, 1.994, 24.161], [3.485, 0.562, 22.632], [-0.014, 4.437, 24.088], [1.557, 9.974, 16.599], [5.238, 9.649, 22.142], [1.735, 6.928, 22.322], [5.239, 3.144, 23.727], [1.737, 1.676, 22.338], [6.945, 3.322, 16.606], [5.234, 6.922, 22.33], [0.129, 8.37, 19.785], [1.732, 9.652, 22.136], [8.736, 4.401, 22.137], [1.737, 3.148, 23.722], [5.237, 1.673, 22.345], [3.526, 1.565, 18.607], [6.801, 6.15, 16.784], [8.735, 1.677, 22.34], [6.986, 0.559, 22.633], [3.122, 3.702, 15.387], [2.016, 6.213, 14.929], [6.888, 8.272, 13.0], [1.733, 8.392, 23.716], [9.094, 2.706, 15.083], [5.176, 4.041, 20.077], [-0.017, 5.811, 22.614], [6.989, 4.435, 24.095], [8.728, 9.652, 22.14], [8.768, 4.202, 20.015], [3.605, 6.881, 18.782], [-0.015, 7.241, 24.142], [3.6, 1.867, 14.838], [-0.034, 5.735, 16.506], [3.288, 7.666, 15.681], [6.964, 3.028, 19.814], [8.681, 9.108, 13.451], [3.411, 2.99, 20.144], [2.681, 8.491, 17.539], [4.94, 2.992, 18.105], [8.417, 7.982, 15.216], [5.374, 0.517, 18.473], [1.863, 4.838, 16.648], [0.256, 7.313, 15.082], [8.34, 10.63, 12.342], [5.3, 8.075, 18.482], [0.037, 1.055, 16.714], [10.103, 7.743, 12.921], [1.717, 5.852, 18.537], [7.216, 3.401, 14.317], [8.639, 4.647, 16.58], [3.794, 5.272, 14.192], [-0.177, 6.852, 18.47], [4.52, 7.9, 11.886], [5.364, 4.635, 16.799], [1.681, 3.128, 18.19], [8.172, 5.192, 14.744], [8.722, 0.414, 18.641], [8.697, 9.285, 16.678], [5.598, 4.688, 14.737], [6.798, 6.634, 14.749], [7.829, 0.769, 16.381]]}, "run_times": ["melt and quench of 2 cells with the learned potential PET-MAD, 64 runs (174 atoms): 2,165 to 7,647 s each on 4 vCPUs (AMD EPYC, Intel Xeon).", "r²SCAN relaxation, 128 runs (174 atoms): 92 to 1,336 s each on 16 vCPUs (AMD EPYC, Intel Xeon).", "HSE06 single point, 4 runs (174 atoms): 486 to 856 s each on 16 vCPUs (AMD EPYC, Intel Xeon)."]}